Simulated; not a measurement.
{"formula": "Rb2LiTlBr5", "space_group": "Cmc2_1", "property": "Bader charges", "method": {"name": "r²SCAN+rVV10, with Bader's analysis of the density", "program": "our DFT code", "known_error": "In our tests on over 100 crystals, our DFT code's and VASP's mean charges of an element differed by 0.01 e in the median, and by about 0.3 e at most, in perchlorates, where our DFT code's match a calculation with all the electrons."}, "notes": ["Sites are numbered by element in the order of the structure's list, and are given only where an element's atoms differ by 0.05 e or more.", "A Bader charge is not an oxidation state: in a salt it's usually smaller, and in an alloy it also counts how the atoms share the space.", "Our own script averages the atoms' charges, and gives any maximum of the density on a bond between two like atoms of a non-metal or metalloid to those atoms.", "The values leave out spin–orbit coupling.", "The remaining notes are on the crystal's structure and ground state.", "A non-collinear magnetic order, of which none was calculated, may be lower.", "r²SCAN+rVV10 can choose the wrong magnetic order, or give one to a crystal that really has none."], "caution": "The crystal's structure or ground state is in some doubt; see the notes after the results.", "structure": {"cell": {"a": 4.629, "b": 19.152, "c": 13.238}, "sites": [["Rb", "4a", 0, 0.1081, 0], ["Rb", "4a", 0, 0.1243, 0.3794], ["Li", "4a", 0, 0.4419, 0.2487], ["Tl", "4a", 0, 0.2096, 0.6718], ["Br", "4a", 0, 0.053, 0.6625], ["Br", "4a", 0, 0.2875, 0.0276], ["Br", "4a", 0, 0.3086, 0.3197], ["Br", "4a", 0, 0.3585, 0.6872], ["Br", "4a", 0, 0.5015, 0.412]], "relaxed_in": "r²SCAN+rVV10", "starting_structure": "a calculated one from the Alexandria database"}, "values": {"mean_charges_e": {"Rb": 0.84, "Li": 0.9, "Tl": 0.87, "Br": -0.69}, "charges_of_unlike_sites_e": {"Br1": -0.73, "Br2": -0.6, "Br3": -0.65, "Br4": -0.63, "Br5": -0.84}, "mean_basin_volumes_Å3": {"Rb": 28.0, "Li": 4.1, "Tl": 25.2, "Br": 41.7}}, "ground_state": {"method": "r²SCAN+rVV10", "program": "our DFT code", "energy_above_hull_meV_per_atom": 55, "magnetic_order": "antiferromagnetic"}, "notes_on_the_results": {"notes": ["The remaining notes are on the crystal's structure and ground state.", "The ground state's band edges weren't searched for again with spin–orbit coupling, so its gap with that may be too wide.", "In r²SCAN+rVV10, a gap as narrow as this crystal's is often half the real one, or less.", "By the formula's charges, its Tl has a partly filled s shell, so in the real crystal those ions may split into two valences, and have no moments. In our tests the lowest forms of BaBiO₃, SrBiO₃ and BiO₂ had two Bi sites and no moments."]}, "run_times": {"this_property": ["Our DFT code, r²SCAN+rVV10 single point with Bader charges (36 atoms, 96 k-points, spin-polarised): 11 min on 16 vCPUs (Intel Xeon)."]}}